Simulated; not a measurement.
{"formula": "SrZnO2", "space_group": "Pnma", "property": "point defect", "of": {"defect": "Dy on Sr's site"}, "method": {"name": "r²SCAN supercell at one k-point, searched from several starting structures in PBEsol, corrected for its size, and set against HSE06's band edges, with the energies of the states that are stable or nearly so from a larger supercell of 192 atoms, with the 4f electrons of Dy held in the core, as many as Dy³⁺ has", "program": "VASP 6.6.1, with our DFT code for the band edges and the permittivity, and pydefect 0.10.1 for the correction", "known_error": "This sort of defect wasn't checked systematically, but donors' levels deeper than 0.1 eV were 0.4 eV from measured ones on average, and anion vacancies' 0.6 eV; any level at which the 4f shell of Dy gains or loses an electron is missing, and so is any charge that needs one; formation energies were 0.5 eV off for Schottky and Frenkel pairs, nearly all in halides, and a like calculation of neutral oxygen vacancies was 0.8 eV off; those tests had no larger supercell."}, "notes": ["Charges from +1 to −1 were calculated, in a supercell of 96 atoms whose images lie 11.6 Å apart. There, at one mean-value k-point, away from Γ, VASP relaxed 18 defect structures with PBEsol, and then, with r²SCAN, the best at each charge that the defect held. A relaxation stops, often at its first step in the second functional, once it is predicted to gain under 4 meV more in the first or 8 meV in the second, and that gain is counted. One that runs out of steps may have up to 50 meV left. The size correction (after Kumagai and Oba) uses a static permittivity of 12.0 to 15.2 by axis.", "The remaining notes are on the crystal's structure and ground state.", "The gap in r²SCAN is typically 20 to 30% too narrow, by our tests."], "caution": "Some of these results are doubtful; see the notes after them.", "structure": {"cell": {"a": 5.818, "b": 3.337, "c": 11.331}, "sites": [["Sr", "4c", 0.1924, 0.25, 0.131], ["Zn", "4c", 0.2934, 0.25, 0.8688], ["O", "4c", 0.0489, 0.25, 0.7418], ["O", "4c", 0.2619, 0.25, 0.4585]], "relaxed_in": "r²SCAN", "starting_structure": "a measured one from the Crystallography Open Database"}, "values": {"host_band_gap_eV": 3.85, "stable_charges": [1, 0], "transition_levels": [{"charges": "+1/0", "above_valence_band_eV": 3.82, "below_conduction_band_eV": 0.03, "kind": "shallow donor"}], "formation_energy_with_fermi_level_at_valence_band_top_eV": {"+1": -1.86, "0": 1.95}, "formation_energy_with_fermi_level_in_mid_gap_eV": 0.06, "growth_for_these_energies": {"favours_the_defect": "most", "chemical_potentials_from_elements_at_0_K_eV": {"Dy": -4.9, "Sr": -2.76}, "in_equilibrium_with": ["solid ZnO from the Materials Project", "solid Sr₄Zn₅₁ from the Materials Project", "solid SrDy₂O₄ from the Materials Project"]}}, "ground_state": {"method": "r²SCAN", "program": "our DFT code", "energy_above_hull_meV_per_atom": 0, "magnetic_order": "none"}, "notes_on_the_results": {"notes": ["Aligned by the mean electrostatic potential, HSE06's valence-band top lies 0.82 eV below r²SCAN's, and its conduction-band bottom 0.24 eV above r²SCAN's, whose gap is 2.78 eV with the supercell's settings. Unless it is said below, a deep level stays put while those edges move, so its depth changes by that edge's shift.", "With r²SCAN, VASP also relaxed the states that are stable or nearly so in a larger supercell, of 192 atoms whose images lie 15.1 Å apart, and corrected them likewise. That changed their energies by 0.00 eV at +1. The results include those changes, while the structures and any other state's energy are the first cell's. Counting from the valence-band top, the first cell alone gave (+1/0) shallow, about 0.027 eV from the conduction-band bottom by a hydrogen-like model.", "The level (+1/0) is shallow: no deeper state of its electron was found by a search that began in PBEsol, and a hydrogen-like model with a calculated band mass of 0.34 free-electron masses binds it by roughly 0.027 eV.", "At a charge of +1, it has 7 O at 2.37 to 2.47 Å and 1 Zn at 3.05 Å, where Sr had 7 O at 2.57 to 2.70 Å and 1 Zn at 3.03 Å.", "The 4f electrons of Dy are held in the core, so any band edge, level or trapping that they would bring is left out. At a charge of −1 the extra electrons spread widely from each of the search's usual starting structures that settled in PBEsol, whose conduction band lies too low. So four distorted starting structures were relaxed again at a k-point where that band lies 0.54 eV higher. The lowest structure that kept those electrons localised was relaxed in r²SCAN at the usual k-point, and kept them there too.", "With the Fermi level at the valence-band top, the formation energy is 6.87 eV at a charge of −1. By these runs that charge is never stable, and in a larger cell the defect may not keep it.", "O₂ is taken as no richer than at 1000 K and 1 bar, and all else is at 0 K. With the Fermi level less than 1.86 eV above the valence-band top its energy is below zero, so it would form until it had pushed the Fermi level back.", "Only the nearest neighbours are listed, so longer bonds may be left out. HSE06 often makes so wide a gap too narrow, by a few tenths of an eV or, in the widest, by over 2 eV, so levels may lie further from one edge or both than is given, and one just inside the true gap may be missed. The edges' error also passes into the formation energies of charged states, and of those with a shallow or localised carrier.", "The remaining notes are on the crystal's structure and ground state.", "Learned potentials relaxed some other structures of this formula and put them higher, and DFT didn't calculate them, so one may still be lower."]}, "run_times": {"this_property": ["Our DFT code, r²SCAN single point (16 atoms, 40 k-points): 11 s on 4 vCPUs (Intel Xeon 6975P-C).", "Our DFT code, HSE06 single point with band energies (16 atoms, 40 k-points, bands at 3 k-points): 47 s on 16 vCPUs (AMD EPYC 9R45).", "Our DFT code, r²SCAN single point with band energies (16 atoms, 135 k-points, bands at 4 k-points): 17 s on 4 vCPUs (Intel Xeon 6975P-C).", "Our DFT code, r²SCAN DFPT Γ-point phonons, permittivity and Born charges with their ground state (16 atoms, 64 k-points, further k-points of its own for the field's response): 5 s on one H100 GPU.", "pydefect, finite-size charge corrections, 19 runs: 2 to 3 s each on 4 vCPUs, summing to 44 s.", "Its runs, timed or not, include those on the perfect crystal, and any on an element, but not those behind its hull of competing phases."]}}